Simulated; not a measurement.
{"formula": "V4O3F9", "space_group": "P1", "property": "effective masses", "method": {"name": "r²SCAN+U without spin–orbit coupling or phonons, as the bare bands' conductivity masses, averaged over each edge's carriers at 300 K", "program": "The DFT code and BoltzTraP2 26.3.1"}, "notes": ["A carrier's mass is the harmonic mean over directions.", "The distance to the next band is the least at one k-point, among the states within 0.1 eV of the edge.", "The moments are held in their order, which a real crystal may have lost at 300 K. Another order, even of nearly the same energy, can halve or double a heavy mass.", "Values are capped at 50 mₑ. A heavier mass is only rough, and the interpolation's noise can make it far too light.", "These masses can depend strongly on the U, and with the same U two codes differed by a quarter in one of our tests. Real carriers in such a crystal may hop as small polarons, which are left out.", "The remaining notes are on the crystal's structure and ground state.", "In our tests on five chlorides and bromides, the gap in r²SCAN with a U was up to 1.5 eV too narrow. We have tested no fluoride, whose gap may be several eV too narrow.", "r²SCAN+U can choose the wrong magnetic order, or give one to a crystal that really has none."], "caution": "Some of these results are doubtful; see the notes after them.", "structure": {"cell": {"a": 5.103, "b": 5.292, "c": 17.147, "alpha": 89.13, "beta": 81.73, "gamma": 61.19}, "sites": [["V", "1a", 0, 0, 0], ["V", "1a", 0.0013, 0.4831, 0.5015], ["V", "1a", 0.2232, 0.834, 0.6259], ["V", "1a", 0.2271, 0.3562, 0.1253], ["V", "1a", 0.4476, 0.2574, 0.7469], ["V", "1a", 0.4573, 0.7129, 0.2498], ["V", "1a", 0.69, 0.6351, 0.8768], ["V", "1a", 0.6938, 0.1159, 0.3787], ["O", "1a", 0.1254, 0.1857, 0.0428], ["O", "1a", 0.1312, 0.6708, 0.5423], ["O", "1a", 0.2676, 0.5295, 0.6916], ["O", "1a", 0.329, 0.817, 0.9144], ["O", "1a", 0.3285, 0.5278, 0.2086], ["O", "1a", 0.3334, 0.2973, 0.4172], ["F", "1a", 0.1448, 0.3963, 0.8384], ["F", "1a", 0.1459, 0.891, 0.3391], ["F", "1a", 0.1965, 0.1523, 0.5656], ["F", "1a", 0.2048, 0.6576, 0.0595], ["F", "1a", 0.2467, 0.0586, 0.1929], ["F", "1a", 0.2992, 0.0112, 0.7164], ["F", "1a", 0.6441, 0.6268, 0.5853], ["F", "1a", 0.6448, 0.1261, 0.0835], ["F", "1a", 0.6513, 0.9365, 0.289], ["F", "1a", 0.661, 0.4381, 0.7877], ["F", "1a", 0.7002, 0.9257, 0.8099], ["F", "1a", 0.7083, 0.4141, 0.3141], ["F", "1a", 0.7578, 0.292, 0.9345], ["F", "1a", 0.7642, 0.7692, 0.4336], ["F", "1a", 0.7981, 0.0541, 0.6647], ["F", "1a", 0.8076, 0.5863, 0.1659], ["F", "1a", 0.8261, 0.7684, 0.9578], ["F", "1a", 0.8287, 0.2487, 0.4613]], "relaxed_in": "r²SCAN+U (U = 1 eV on V)", "starting_structure": "a calculated one from the Materials Project"}, "values": {"electron_mass_mₑ": "over 50", "electron_masses_by_direction_mₑ": {"at 6° from [1−10]": 24, "at 4° from [110]": "over 50", "normal to the ab plane": "over 50"}, "electron_density_of_states_mass_mₑ": 12, "effective_density_of_conduction_states_at_300_K_per_cm3": 1e+21, "distance_to_the_next_conduction_band_of_its_spin_eV": 0.3, "hole_mass_mₑ": 5.5, "hole_masses_by_direction_mₑ": {"along a": 1.8, "at 26° from the normal to the ac plane": "over 50", "at 11° from [01−1]": "over 50"}, "hole_density_of_states_mass_mₑ": 6.7, "effective_density_of_valence_states_at_300_K_per_cm3": 4.3e+20, "distance_to_the_next_valence_band_of_its_spin_eV": 0.03}, "ground_state": {"method": "r²SCAN+U", "program": "dft", "energy_above_hull_meV_per_atom": 1, "magnetic_order": "antiferromagnetic"}, "notes_on_the_results": {"notes": ["Electrons: 24.1 mₑ at 6° from [1−10], 120 at 4° from [110] and over 100000 normal to the ab plane, with a harmonic mean of 61. Their density-of-states mass, with all bands and valleys, is 11.9 mₑ. At the edge's own wavevector, the next band of its spin lies 0.34 eV higher. Among the states within 0.1 eV of the edge, that vertical distance falls to about 0.30 eV.", "Holes: 1.83 mₑ along a, 2200 at 26° from the normal to the ac plane and 5500 at 11° from [01−1], with a harmonic mean of 5.49. Their density-of-states mass, with all bands and valleys, is 6.70 mₑ. At the edge's own wavevector, the next band of its spin lies 0.05 eV lower. Among the states within 0.1 eV of the edge, that vertical distance falls to about 0.03 eV.", "The gap of these bands, 1.17 eV, is well under HSE06's, 2.46, but HSE06 can overstate the gaps of such compounds, so either may be the nearer.", "The magnetic cell is twice as large as the crystal's primitive cell. That folds the bands, so the next band can be the same one, brought from another wavevector."], "on_the_method": {"known_error": "We have no test on magnets or on bands as narrow as its electrons' and holes', whose masses depend strongly on the functional and the U, and whose real carriers often hop as small polarons."}}, "run_times": {"this_property": ["r²SCAN+U single point with band energies, 6 runs (64 atoms, 64 k-points, spin-polarised): from 99 s (bands at 36 k-points) to 16 min (bands at 160 k-points) on 16 vCPUs, summing to 59 min.", "BoltzTraP2, band interpolation and Boltzmann transport (64 atoms, 26 bands, 192 irreducible k-points): 4 s on 4 vCPUs (AMD EPYC).", "Together these used 16 vCPU-hours."]}}